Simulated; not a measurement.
{"material": "amorphous SiO₂/largely crystalline HfO₂ with an oxide layer of 50% La and 50% Ra", "family": "dipole layers between amorphous silica and largely crystalline hafnia", "design": {"dopant": "La", "codopant": "Ra", "share": 50}, "added_cations_1e14_per_cm2": {"La": 3.63, "Ra": 3.63}, "method": "Learned potentials made this structure. NEP89 quenched the two films, and PET-MAD relaxed them, and then, with every mass set to 25 u, melted the middle of the stack at 5000 K, held it at 3200 K for 4.5 ps, cooled it to 1400 K in 9 ps and then to 100 K, and relaxed it. r²SCAN at 500 eV (PAW, Γ point, dipole correction) then relaxed it for up to 12 steps, towards 0.12 eV/Å. Atoms tagged 0 stayed where the potentials put them, and those tagged 2 moved as one body. The undoped stacks' and crystalline oxides' values were calculated beforehand in the DFT code, with the same PAW files. A threshold shift is the vacuum step of a blank, which is the same stack with a layer of HfO₂, less this stack's.", "check_against_measurements": "This method missed its check: for six elements, differences between mean shifts were 0.32 V off, where 0.25 was allowed and predicting no change gives 0.44. That supports a large change's direction, and not its size. The other quantities are unchecked. No measured shift was compared for Ra.", "limits": "There is no silicon channel, gate metal or fixed charge, and the layer was put at the interface by hand. The potentials have no explicit long-range electrostatics. PET-MAD's energies favour large dipoles more than r²SCAN's do, so it probably exaggerates differences between layers. The slab's free faces can set its gap. The melt's height is fixed by an assumed volume for each oxide, which the added thickness mostly repeats.", "note": "This is one small glass. Its step scatters from glass to glass by 0.6 to 1.2 V, depending on the layer, so only the mean of many is a prediction. A state's shares are as the DFT code divides it among the atoms, and another division would give other shares.", "zero_of_the_shifts": "The blank only adds HfO₂ to HfO₂, which should shift nothing, yet its vacuum step lies 0.26 ± 0.05 V from that of the stack with no layer, for an unknown cause. So the zero of these shifts is unsure by about that much, and those from the blank were mostly more negative than the measured ones.", "threshold_shift_of_all_cells_V": {"mean": -1.103, "standard_error": 0.084, "cells": 127, "mean_from_the_stack_with_no_layer": -0.842}, "r2SCAN": {"vacuum_step_hafnia_less_silica_eV": -1.195, "slab_gap_eV": 4.276, "highest_filled_state_shares": {"O": 0.95, "Si": 0.0, "Hf": 0.04, "La": 0.0, "Ra": 0.0}, "lowest_empty_state_shares": {"O": 0.56, "Si": 0.02, "Hf": 0.13, "La": 0.07, "Ra": 0.22}, "threshold_shift_V": -0.355, "largest_force_left_eV_per_angstrom": 0.116, "dopants": {"La": {"effective_coordination_number": 5.75, "oxygen_bond_angstrom": 2.442, "share_of_its_oxygens_on_Si": 0.61, "share_of_its_oxygens_on_Hf": 0.39}, "Ra": {"effective_coordination_number": 5.85, "oxygen_bond_angstrom": 2.764, "share_of_its_oxygens_on_Si": 0.41, "share_of_its_oxygens_on_Hf": 0.68}}, "Si_O_Si_bridges": 41, "oxygens_on_one_Si": 14, "O_O_bonds": 0}, "structure_from_the_learned_potentials": {"cell_angstrom": [10.5, 10.5, 30.0], "elements": "O O Si O O O O O O O Si O O O Si Si O O Si Si O O Si Si O O Si O Si Si O Si Si Si Si Si O Si Si O Si O Si O O O O O Si O O O O O O Si O O O O O O O Si O O Si O O O O O Hf O O Hf O O O O O Hf Hf Hf O Hf O O O O Hf O O O Hf O O Hf Hf O O O O O O O Hf O O O Hf Hf Hf O O O O O O O O Hf O O O Hf Hf Hf O Hf O Hf O O Hf O O O O Hf Hf Hf O O O La O Ra Ra O La La Ra O O Ra La O O O O O", "tags": "010111010010110100001001011111000111000000000101000011110111110111111000211212212211112222212211112211211212211121122121221121121222211211221221111111111111111111", "positions_angstrom": [[8.918, 8.432, 8.497], [3.675, 2.468, 15.318], [9.775, 1.052, 7.263], [6.598, 9.88, 10.834], [0.133, 8.393, 10.557], [5.133, 1.406, 11.238], [4.837, 8.443, 8.095], [8.826, 0.656, 14.852], [6.283, 1.078, 8.711], [0.777, 1.049, 6.676], [4.557, 9.612, 14.668], [5.702, 6.305, 5.666], [0.988, 0.222, 11.038], [4.945, 6.781, 10.137], [7.134, 6.383, 6.539], [0.07, 9.572, 11.671], [3.78, 4.45, 5.411], [2.109, 9.531, 5.551], [1.842, 8.138, 6.392], [5.511, 2.351, 8.065], [5.537, 0.36, 14.398], [2.535, 3.349, 7.365], [4.111, 5.93, 6.062], [8.555, 5.073, 10.309], [6.579, 3.515, 7.842], [4.709, 4.537, 11.442], [7.665, 9.216, 11.859], [2.866, 3.468, 12.7], [8.384, 1.988, 14.103], [9.285, 7.773, 9.91], [4.159, 5.885, 7.686], [8.142, 3.76, 7.564], [2.794, 3.078, 8.934], [0.483, 1.389, 10.048], [3.052, 4.554, 11.528], [9.359, 3.027, 12.176], [8.94, 2.442, 6.964], [2.239, 0.499, 6.249], [9.228, 8.556, 6.906], [8.087, 7.658, 6.137], [5.133, 6.892, 8.529], [8.111, 5.044, 6.539], [3.501, 2.99, 6.1], [4.367, 2.756, 9.134], [4.866, 2.257, 6.591], [10.325, 2.463, 11.055], [2.849, 6.98, 5.743], [7.016, 5.345, 10.598], [3.508, 9.333, 8.424], [3.264, 0.193, 7.53], [6.653, 6.576, 8.081], [2.259, 8.384, 7.961], [8.106, 7.878, 11.016], [9.086, 4.55, 11.767], [0.751, 8.997, 13.014], [3.52, 1.279, 16.379], [0.204, 7.961, 6.449], [2.477, 4.277, 10.026], [7.317, 8.824, 13.369], [5.832, 6.392, 12.784], [5.622, 5.405, 15.84], [2.587, 6.03, 12.146], [8.663, 4.085, 9.075], [5.52, 0.347, 10.101], [4.093, 10.028, 9.795], [9.559, 6.211, 9.799], [5.665, 5.859, 11.289], [1.821, 1.893, 9.363], [7.988, 2.128, 12.474], [9.102, 10.183, 6.654], [2.8, 1.732, 5.318], [9.939, 0.973, 8.883], [10.308, 8.068, 24.255], [5.198, 0.169, 21.042], [8.65, 5.252, 21.07], [6.807, 2.82, 24.258], [1.348, 7.93, 20.821], [1.56, 4.113, 24.63], [3.307, 1.345, 22.868], [5.041, 8.169, 20.312], [10.306, 9.319, 22.672], [3.308, 2.819, 24.256], [5.089, 1.117, 19.261], [10.12, 9.005, 20.442], [8.564, 10.43, 21.0], [8.656, 6.565, 18.188], [8.558, 1.674, 24.682], [3.307, 6.596, 22.87], [6.809, 6.595, 22.869], [8.556, 9.363, 24.63], [8.558, 5.483, 23.157], [6.87, 10.415, 18.935], [10.308, 6.597, 22.866], [1.556, 1.672, 24.68], [1.725, 1.341, 19.457], [7.053, 5.441, 18.861], [3.346, 10.436, 19.103], [10.261, 3.906, 20.546], [3.308, 8.069, 24.257], [5.057, 1.673, 24.681], [1.571, 10.49, 20.98], [3.573, 2.445, 19.505], [10.307, 1.346, 22.869], [8.524, 2.776, 20.581], [10.396, 7.717, 18.577], [5.058, 6.923, 24.682], [2.295, 7.771, 13.137], [6.807, 9.318, 22.673], [10.307, 4.07, 22.675], [10.454, 2.417, 18.98], [6.765, 9.158, 20.603], [8.691, 1.248, 19.281], [6.809, 8.068, 24.257], [2.886, 5.187, 18.806], [9.782, 2.932, 13.787], [5.053, 4.114, 24.63], [8.554, 4.115, 24.632], [7.171, 2.748, 14.849], [6.808, 1.346, 22.87], [1.537, 2.82, 20.829], [8.56, 6.922, 24.682], [5.057, 0.232, 23.157], [10.317, 5.163, 18.883], [1.494, 5.304, 21.022], [3.307, 4.069, 22.672], [3.197, 4.127, 20.516], [6.95, 4.252, 20.541], [1.556, 0.233, 23.154], [5.043, 4.956, 20.961], [5.057, 5.483, 23.157], [5.057, 9.363, 24.63], [8.556, 0.234, 23.157], [6.807, 4.068, 22.674], [8.586, 5.238, 16.636], [3.133, 9.008, 20.488], [1.556, 9.363, 24.628], [2.653, 7.96, 18.681], [7.898, 7.96, 16.936], [3.308, 9.317, 22.672], [10.308, 2.819, 24.258], [1.397, 6.503, 19.337], [1.557, 5.483, 23.157], [1.556, 6.923, 24.682], [6.293, 2.75, 19.304], [3.84, 8.939, 13.389], [6.714, 3.711, 16.986], [9.063, 10.108, 11.865], [4.885, 7.089, 17.891], [3.302, 4.958, 14.87], [8.254, 1.78, 17.409], [7.061, 6.896, 14.648], [7.155, 10.33, 16.236], [10.458, 3.32, 16.568], [3.343, 10.277, 15.642], [4.973, 1.183, 17.188], [0.945, 9.199, 16.534], [5.129, 2.364, 13.101], [5.396, 8.549, 15.582], [8.32, 7.985, 20.046], [10.309, 10.418, 18.995], [2.133, 1.434, 17.272], [1.998, 7.244, 14.937]]}, "structure_after_r2SCAN": {"cell_angstrom": [10.5, 10.5, 30.0], "elements": "O O Si O O O O O O O Si O O O Si Si O O Si Si O O Si Si O O Si O Si Si O Si Si Si Si Si O Si Si O Si O Si O O O O O Si O O O O O O Si O O O O O O O Si O O Si O O O O O Hf O O Hf O O O O O Hf Hf Hf O Hf O O O O Hf O O O Hf O O Hf Hf O O O O O O O Hf O O O Hf Hf Hf O O O O O O O O Hf O O O Hf Hf Hf O Hf O Hf O O Hf O O O O Hf Hf Hf O O O La O Ra Ra O La La Ra O O Ra La O O O O O", "tags": "010111010010110100001001011111000111000000000101000011110111110111111000211212212211112222212211112211211212211121122121221121121222211211221221111111111111111111", "positions_angstrom": [[8.918, 8.432, 8.497], [3.38, 2.479, 15.058], [9.775, 1.052, 7.263], [6.484, 9.772, 10.745], [0.1, 8.404, 10.64], [5.148, 1.411, 11.187], [4.837, 8.443, 8.095], [8.735, 0.626, 14.666], [6.283, 1.078, 8.711], [0.777, 1.049, 6.676], [4.227, 9.586, 14.505], [5.702, 6.305, 5.666], [0.899, 0.28, 11.069], [4.9, 6.795, 10.115], [7.134, 6.383, 6.539], [-0.08, 9.671, 11.673], [3.78, 4.45, 5.411], [2.109, 9.531, 5.551], [1.842, 8.138, 6.392], [5.511, 2.351, 8.065], [5.2, 0.326, 14.162], [2.535, 3.349, 7.365], [4.111, 5.93, 6.062], [8.499, 5.101, 10.281], [6.579, 3.515, 7.842], [4.583, 4.578, 11.415], [7.562, 9.22, 11.802], [2.672, 3.491, 12.562], [8.278, 1.957, 13.923], [9.266, 7.787, 9.927], [4.159, 5.885, 7.686], [8.142, 3.76, 7.564], [2.794, 3.078, 8.934], [0.476, 1.442, 10.038], [2.92, 4.606, 11.445], [9.333, 3.078, 12.097], [8.94, 2.442, 6.964], [2.239, 0.499, 6.249], [9.228, 8.556, 6.906], [8.087, 7.658, 6.137], [5.133, 6.892, 8.529], [8.111, 5.044, 6.539], [3.501, 2.99, 6.1], [4.367, 2.756, 9.134], [4.866, 2.257, 6.591], [10.364, 2.587, 10.995], [2.849, 6.98, 5.743], [6.936, 5.292, 10.53], [3.508, 9.333, 8.424], [3.264, 0.193, 7.53], [6.653, 6.576, 8.081], [2.259, 8.384, 7.961], [8.077, 7.864, 11.025], [9.042, 4.611, 11.741], [0.472, 9.152, 13.087], [3.212, 1.295, 16.113], [0.204, 7.961, 6.449], [2.42, 4.327, 9.92], [7.244, 8.929, 13.335], [5.814, 6.429, 12.691], [5.424, 5.4, 15.616], [2.407, 6.054, 12.026], [8.663, 4.085, 9.075], [5.48, 0.335, 10.07], [4.03, 10.038, 9.794], [9.524, 6.229, 9.774], [5.603, 5.845, 11.242], [1.849, 1.872, 9.368], [7.994, 2.13, 12.283], [9.102, 10.183, 6.654], [2.8, 1.732, 5.318], [9.939, 0.973, 8.883], [10.067, 8.246, 23.929], [5.0, 0.375, 20.734], [8.412, 5.432, 20.757], [6.567, 2.998, 23.931], [1.097, 8.093, 20.54], [1.32, 4.291, 24.303], [3.067, 1.522, 22.542], [4.84, 8.36, 20.04], [10.065, 9.497, 22.345], [3.067, 2.996, 23.929], [4.843, 1.29, 18.941], [9.913, 9.203, 20.108], [8.343, 10.615, 20.685], [8.47, 6.758, 17.904], [8.317, 1.852, 24.356], [3.067, 6.773, 22.544], [6.568, 6.772, 22.543], [8.315, 9.541, 24.303], [8.317, 5.66, 22.831], [6.642, 10.61, 18.612], [10.068, 6.775, 22.54], [1.316, 1.85, 24.354], [1.478, 1.487, 19.141], [6.885, 5.583, 18.542], [3.106, 10.62, 18.858], [10.024, 4.084, 20.219], [3.067, 8.247, 23.93], [4.816, 1.85, 24.355], [1.284, 10.64, 20.667], [3.327, 2.62, 19.165], [10.066, 1.524, 22.543], [8.272, 2.969, 20.242], [10.199, 7.911, 18.249], [4.818, 7.1, 24.355], [1.943, 7.781, 12.95], [6.566, 9.496, 22.347], [10.066, 4.248, 22.349], [10.223, 2.597, 18.707], [6.546, 9.359, 20.272], [8.483, 1.424, 18.952], [6.568, 8.245, 23.93], [2.59, 5.305, 18.45], [9.661, 2.96, 13.73], [4.813, 4.291, 24.304], [8.313, 4.292, 24.305], [6.964, 2.61, 14.608], [6.567, 1.523, 22.544], [1.306, 2.992, 20.52], [8.319, 7.1, 24.356], [4.817, 0.41, 22.83], [10.072, 5.345, 18.561], [1.263, 5.485, 20.699], [3.067, 4.247, 22.345], [2.944, 4.287, 20.176], [6.708, 4.429, 20.213], [1.316, 0.411, 22.828], [4.792, 5.131, 20.625], [4.817, 5.661, 22.831], [4.816, 9.541, 24.304], [8.315, 0.412, 22.83], [6.566, 4.246, 22.347], [8.379, 5.51, 16.267], [2.916, 9.159, 20.174], [1.315, 9.541, 24.301], [2.52, 8.077, 18.481], [7.706, 8.178, 16.69], [3.067, 9.495, 22.346], [10.067, 2.996, 23.931], [1.172, 6.708, 19.024], [1.316, 5.661, 22.831], [1.316, 7.1, 24.356], [6.025, 2.943, 18.972], [3.533, 8.849, 13.249], [6.593, 3.822, 16.701], [8.906, 10.179, 11.694], [4.703, 7.079, 17.704], [3.046, 5.018, 14.787], [8.082, 1.951, 17.097], [6.915, 6.95, 14.593], [6.848, 10.434, 15.946], [10.365, 3.597, 16.342], [2.999, 10.288, 15.416], [4.681, 1.222, 16.897], [0.373, 9.482, 15.995], [4.872, 2.409, 13.028], [5.111, 8.59, 15.437], [8.096, 8.172, 19.725], [10.081, 10.596, 18.658], [1.831, 1.522, 16.989], [1.593, 7.212, 14.699]]}, "run_times": ["melt and quench of 2 cells with the learned potential PET-MAD, 64 runs (162 atoms): 2,928 to 5,736 s each on 4 vCPUs (AMD EPYC, Intel Xeon).", "r²SCAN relaxation, 128 runs (162 atoms): 255 to 2,929 s each on 16 vCPUs (AMD EPYC, Intel Xeon).", "HSE06 single point, 4 runs (162 atoms): 498 to 577 s each on 16 vCPUs (AMD EPYC)."]}